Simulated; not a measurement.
{"property": "formation energy and charge levels of a defect in a 2D semiconductor or insulator", "host": "monolayer WSe₂ (2H)", "formula": "WSe2", "defect": "N on a site of Se", "symbol": "N_Se", "series": ["Atoms on a site of Se, in monolayer WSe₂, with what is put in changing", "Monolayers with N on the site of an anion, with the host changing", "N_Se in monolayer WSe₂, with the biaxial strain changing"], "method": "Plane-wave PAW DFT in our DFT code, on a free-standing monolayer that repeats only in its plane, with no symmetry and no vibrations. r²SCAN+rVV10 made 59 rough relaxations in a cell of 48 sites at one k-point, from different sites, remade bonds, random moves and net spins, and from the lowest neutral shapes among 120 relaxations in the learned potential PET-MAD and in another. r²SCAN+rVV10 relaxed the lowest few at each charge in the main cell of 108 sites at Γ, and HSE06, which has no dispersion here, relaxed the lowest few of those, and each charge's shape at the next. r²SCAN+rVV10 also tried HSE06's lowest. rev-vdW-DF2 relaxed only r²SCAN+rVV10's lowest, or failing that HSE06's. Each of these three functionals has its own lattice, which is held. Forces were brought under 0.025 eV/Å. The charges from −2 to +2 were tried. The screened hybrid is a single point on HSE06's structure. It is r²SCAN with a share of exact exchange that follows the sheet's calculated screening, from 6% at short range to 100% at long range. Spin–orbit coupling is only in the values that name it, which are single points with any moment along the normal. Each listed charge's lowest state in the main cell was tested by our DFT code's search for lower electronic states. A charged cell is corrected to a lone defect by our own form of the dielectric-slab correction (after Komsa and others, Phys. Rev. X 4, 031044), with r²SCAN+rVV10's static polarisabilities and the far atoms' potentials. The large cell has 243 sites.", "lab_check_and_known_error": "This kind missed its lab check for levels, sites and ionisation energies, and passed it for the type of doping. The levels were measured by tunnelling in Mo and W dichalcogenides on substrates, while these sheets are free, and are themselves uncertain by 0.1 to 0.35 eV. With spin–orbit shifts added, HSE06's one-electron levels missed 21 measured depths by 0.30 eV on average (14% of the gap, against a mark of 10%), mostly by being shallower, and ordered 87% of clearly different pairs rightly. Its charge transition levels missed 12 by 0.29 eV (15%), the screened hybrid's by 0.27 (14%), and both ordered only 55% rightly. HSE06 had the measured type of doping in 24 of 26 cases, and the site, shape or spin in 10 of 14, some of them measured on thicker crystals, and two hosts' ionisation energies missed by 3% on average. Before doubtful measurements were set aside those were 25 of 29, 10 of 15 and, for three hosts, 6%. No formation energy was checked against a measurement. In r²SCAN+rVV10, and mostly in Mo and W dichalcogenides, a cell about twice as large moved formation energies and levels by 0.02 eV on average (under 1% of the mean energy or gap), though a shallow carrier's can move by 0.2. In that functional VASP repeated 49 formation energies to 0.02 eV on average (0.7% of their mean size), and 99 levels to under 0.01 eV (0.3% of the gap). In 59 cases from across this kind, a search with three times the starts found an HSE06 state that was over 0.1 eV lower (4% of a typical gap) at 10 of 195 charges, by up to 0.85 eV, though at none in a Mo or W dichalcogenide.", "definitions": "A defect counts as named while its guests stay near their sites and no other atom leaves its own by most of a bond. Other defects of the same atoms, such as swaps, weren't searched in full. Charge transition levels are thermodynamic, between the lowest shapes and spins found at each charge, and include the weakly screened energy of charging a sheet in vacuum. Of the band gaps, only the screened hybrid's and G₀W₀'s have that energy too, so a level just beyond another method's edge (a negative depth) can be inside a free sheet's gap. The screened hybrid's depths can be a few tenths of an eV too large, as its gap is mostly wider than G₀W₀'s and lacks spin–orbit coupling. A substrate or a dielectric would narrow the gap, and make donors and acceptors shallower. A carrier spreads over the cell if its mean weight on the outer half of the atoms is over 60% of that on all. A charge that is only such a carrier isn't counted, and a method that doesn't hold a charge has no value for its levels. A defect that is positive at mid-gap acts as a donor, and one that is negative as an acceptor, while a neutral one may still be a deep trap. There two charges are given where a level lies within 0.1 eV, and a neutral defect's spread carrier counts as given up. The screening length is 2π times the in-plane polarisability. One-electron levels are Kohn–Sham eigenvalues above that method's valence band, aligned by the far atoms with no charge correction. They're among the ten bands on either side of the last filled one, less those that spread over the cell. Without spin or spin–orbit coupling each holds two electrons. HSE06's solid reservoirs have r²SCAN+rVV10's cells, which are scaled to its own minimum unless they hold layers, chains or molecules. In a limit that is rich in one of the host's elements, the monolayer sets the other's, and no further compound is considered. A method in which the monolayer is unstable against its elements has no such limits. Heights count from the bent sheet, and nearest atoms are in Å from the defect's middle, with z along the normal. Moments are Hirshfeld's. A small v is a vacancy.", "notes": ["At the charge +2, r²SCAN+rVV10 didn't hold a further hole at the defect.", "At the charge -2, r²SCAN+rVV10 didn't hold a further electron at the defect.", "In the screened hybrid the charge +1 is stable over less than 0.15 eV, which is within the method's error."], "host_values": {"lattice_constants_Å": {"HSE06": [3.287], "r²SCAN+rVV10": [3.299], "rev-vdW-DF2": [3.304]}, "bonds_in_HSE06_Å": {"W–Se": [2.52]}, "band_gap_eV": {"HSE06": 2.08, "screened hybrid": 2.58, "r²SCAN+rVV10": 1.7, "rev-vdW-DF2": 1.6, "r²SCAN+rVV10 with spin–orbit coupling": 1.41, "G₀W₀ from r²SCAN, on HSE06's structure": 2.35}, "valence_band_from_the_vacuum_eV": {"HSE06": -5.47, "screened hybrid": -5.77, "r²SCAN+rVV10": -5.34, "rev-vdW-DF2": -5.31, "r²SCAN+rVV10 with spin–orbit coupling": -5.09}, "static_screening_length_in_r²SCAN+rVV10_Å": 44.1, "formation_energy_eV_per_formula_unit": {"HSE06": -1.94, "r²SCAN+rVV10": -1.62, "rev-vdW-DF2": -1.48}}, "formation_energy_when_neutral_eV": {"from N₂ gas and solid Se (P3_121)": {"HSE06": 1.6, "r²SCAN+rVV10": 1.15, "rev-vdW-DF2": 1.03, "r²SCAN+rVV10 in the large cell": 1.14}, "on the two limits": "They are lower bounds, since a guest's own compounds with the host's elements may form first, which can raise them by several eV.", "W-rich, with N from N₂ gas": {"HSE06": 0.63, "r²SCAN+rVV10": 0.34, "rev-vdW-DF2": 0.29}, "Se-rich, with N from N₂ gas": {"HSE06": 1.6, "r²SCAN+rVV10": 1.15, "rev-vdW-DF2": 1.03}}, "charge_with_the_Fermi_level_at_mid_gap": {"HSE06": "-1", "screened hybrid": "-1", "r²SCAN+rVV10": "-1", "rev-vdW-DF2": "-1"}, "charges_stable_within_the_gap": {"HSE06": [0, -1], "screened hybrid": [1, 0, -1]}, "charge_transition_levels": [{"transition": "(+1/0)", "from_the_vacuum_eV": {"HSE06": -5.67, "screened hybrid": -5.67, "r²SCAN+rVV10": -5.6, "rev-vdW-DF2": -5.58, "r²SCAN+rVV10 in the large cell": -5.59}, "above_the_valence_band_eV": {"HSE06": -0.2, "screened hybrid": 0.09, "r²SCAN+rVV10": -0.25, "rev-vdW-DF2": -0.27, "r²SCAN+rVV10 in the large cell": -0.25}, "below_the_conduction_band_eV": {"HSE06": 2.28, "screened hybrid": 2.48, "r²SCAN+rVV10": 1.96, "rev-vdW-DF2": 1.87, "r²SCAN+rVV10 in the large cell": 1.95}}, {"transition": "(0/-1)", "from_the_vacuum_eV": {"HSE06": -4.65, "screened hybrid": -4.66, "r²SCAN+rVV10": -4.64, "rev-vdW-DF2": -4.67, "r²SCAN+rVV10 with spin–orbit coupling": -4.62, "r²SCAN+rVV10 in the large cell": -4.64}, "above_the_valence_band_eV": {"HSE06": 0.83, "screened hybrid": 1.1, "r²SCAN+rVV10": 0.71, "rev-vdW-DF2": 0.64, "r²SCAN+rVV10 with spin–orbit coupling": 0.47, "r²SCAN+rVV10 in the large cell": 0.71}, "below_the_conduction_band_eV": {"HSE06": 1.25, "screened hybrid": 1.47, "r²SCAN+rVV10": 1.0, "rev-vdW-DF2": 0.96, "r²SCAN+rVV10 with spin–orbit coupling": 0.94, "r²SCAN+rVV10 in the large cell": 1.0}}], "agreement_of_the_methods": "HSE06, r²SCAN+rVV10 and rev-vdW-DF2 agree on the sign of the formation energy from the elements, and span 0.57 eV, or 36% of the largest. HSE06, screened hybrid, r²SCAN+rVV10 and rev-vdW-DF2 agree on its charge at mid-gap. From the vacuum, the 4 functionals' (+1/0) levels span 0.09 eV, or 4% of HSE06's gap. From the vacuum, the 4 functionals' (0/-1) levels span 0.03 eV, or 1% of HSE06's gap.", "states": [{"charge": 1, "method": "HSE06", "net_spin_μB": 0, "structure": "One N lies 0.83 Å inwards from a site of Se, with 3 W at 1.97 Å.", "Bader_charges_e": ["N -1.28"], "one_electron_levels_in_the_gap_eV": {"HSE06": ["0.32: empty, 50% on W, 35% on Se, 14% on N"]}, "charge_correction_eV": 0.73, "nearest_atoms": ["N 0.00 0.00 0.76", "W 0.00 -1.77 -0.11", "W 1.53 0.89 -0.11", "W -1.54 0.89 -0.11", "Se 0.00 0.00 -1.98", "Se -1.61 2.79 1.59", "Se -3.22 0.00 1.59", "Se 1.61 -2.79 1.59", "Se 3.22 0.00 1.59", "Se 1.61 2.79 1.59", "Se -1.61 -2.79 1.59", "W 3.30 -1.90 -0.05", "W 0.00 3.81 -0.05", "W -3.30 -1.90 -0.05"]}, {"charge": 0, "method": "HSE06", "net_spin_μB": 1, "structure": "One N lies 0.78 Å inwards from a site of Se, with 3 W at 2.00 Å.", "largest_moments_μB": ["N 0.28", "W 0.07", "W 0.07", "W 0.07", "W 0.07", "W 0.06", "W 0.06"], "Bader_charges_e": ["N -1.28"], "one_electron_levels_in_the_gap_eV": {"HSE06": ["0.67: down, empty, 46% on W, 35% on Se, 19% on N"], "r²SCAN+rVV10 with spin–orbit coupling": ["0.16: empty"]}, "nearest_atoms": ["N 0.00 0.00 0.81", "W 1.53 0.88 -0.12", "W 0.00 -1.77 -0.12", "W -1.53 0.88 -0.12", "Se 0.00 0.00 -1.96", "Se -1.60 2.77 1.59", "Se -3.20 0.00 1.59", "Se 1.60 -2.78 1.59", "Se -1.60 -2.78 1.59", "Se 3.20 0.00 1.59", "Se 1.60 2.77 1.59", "W 3.28 -1.90 -0.05", "W 0.00 3.79 -0.05", "W -3.29 -1.90 -0.05"]}, {"charge": -1, "method": "HSE06", "net_spin_μB": 0, "structure": "One N lies 0.72 Å inwards from a site of Se, with 3 W at 2.00 Å.", "Bader_charges_e": ["N -1.34"], "one_electron_levels_in_the_gap_eV": {"HSE06": ["0.31: filled, 50% on W, 34% on Se, 17% on N"], "r²SCAN+rVV10 with spin–orbit coupling": ["0.12 (×2): filled"]}, "charge_correction_eV": 0.76, "nearest_atoms": ["N 0.00 0.00 0.86", "W 0.00 -1.75 -0.12", "W -1.51 0.87 -0.12", "W 1.51 0.87 -0.12", "Se 0.00 0.00 -1.97", "Se -1.61 2.76 1.59", "Se 1.58 -2.77 1.59", "Se 3.19 0.01 1.59", "Se 1.61 2.76 1.59", "Se -3.19 0.01 1.59", "Se -1.58 -2.77 1.59", "W 0.00 3.78 -0.06", "W -3.27 -1.89 -0.06", "W 3.27 -1.89 -0.06"]}], "run_times": ["r²SCAN+rVV10 single point in our DFT code (48 atoms): 18 s on 4 vCPUs (AMD EPYC).", "r²SCAN+rVV10 rough relaxations of the search, up to eight in turn, in our DFT code, 14 runs (48 atoms): 24 to 10,045 s each on 4 vCPUs (AMD EPYC, Intel Xeon).", "relaxations with a learned potential, and not DFT (48 atoms): 7 s on one shared H100.", "relaxations with the learned potential PET-MAD, and not DFT (48 atoms): 102 s on 16 vCPUs (AMD EPYC).", "r²SCAN+rVV10 single point in our DFT code, 5 runs (108 atoms): 45 to 82 s each on 16 vCPUs (AMD EPYC).", "r²SCAN+rVV10 relaxation in our DFT code, 5 runs (108 atoms): 50 to 203 s each on 16 vCPUs (AMD EPYC).", "HSE06 single point in our DFT code (108 atoms): 17 s on one H200.", "HSE06 relaxation in our DFT code, 4 runs (108 atoms): 213 to 710 s each on 16 vCPUs (AMD EPYC).", "HSE06 search for a lower electronic state in our DFT code, in which at least one calculation stopped for want of memory, 3 runs (108 atoms): 693 to 1,604 s each on 16 vCPUs (AMD EPYC).", "HSE06 search for a lower electronic state in our DFT code, 3 runs (108 atoms): 1,474 to 2,177 s each on 60 vCPUs (Intel Xeon).", "r²SCAN+rVV10 search for a lower electronic state in our DFT code, 3 runs (108 atoms): 203 to 522 s each on 16 vCPUs (AMD EPYC).", "screened hybrid single point in our DFT code (108 atoms): 36 s on one H200.", "screened hybrid single point with a search for a lower electronic state in our DFT code, 2 runs (108 atoms): 2,022 to 2,453 s each on 16 vCPUs (AMD EPYC).", "rev-vdW-DF2 single point in our DFT code (108 atoms): 42 s on 16 vCPUs (AMD EPYC).", "rev-vdW-DF2 relaxation with a search for a lower electronic state in our DFT code, 3 runs (108 atoms): 67 to 274 s each on 16 vCPUs (AMD EPYC, Intel Xeon).", "r²SCAN+rVV10 spin–orbit single point in our DFT code (108 atoms): 15 s on one H200.", "r²SCAN+rVV10 spin–orbit single point with a search for a lower electronic state in our DFT code, 3 runs (108 atoms): 247 to 553 s each on 32 vCPUs (AMD EPYC).", "r²SCAN+rVV10 single point in our DFT code (243 atoms): 18 s on one H200.", "r²SCAN+rVV10 relaxation in our DFT code, 3 runs (243 atoms): 161 to 342 s each on 32 vCPUs (AMD EPYC).", "screened hybrid single point with a search for a lower electronic state in our DFT code, in which at least one calculation stopped for want of memory (108 atoms): 617 s on 16 vCPUs (AMD EPYC).", "screened hybrid single point with a search for a lower electronic state in our DFT code (108 atoms): 4,952 s on 60 vCPUs (Intel Xeon)."]}